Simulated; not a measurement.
{"formula": "LaHfNi2Si2", "space_group": "P-3m1", "property": "relaxed structure and formation energy", "method": {"name": "r²SCAN", "program": "dft", "known_error": "On alloys and other crystals with few anions or none in our tests, it missed measured formation enthalpies by 0.05 eV per atom and volumes by 1.5% on average. Its competing phases and elements may have used one too. Put on one zero, their energies agreed within 0.13 meV per atom in nine of ten, but about one magnetic run in fifty ended in another state."}, "notes": ["A learned potential took the relaxation's first steps, and DFT finished it. No distortion of lower symmetry was looked for, except any that an order of spins or orbitals brings, so the crystal may be unstable against one.", "The values with spin–orbit coupling rest on a further run, with no atom moved. All the others leave it out.", "The hull is built from a list of measured and predicted phases of these elements, in the same method. Most of those were relaxed by a learned potential and then loosely by DFT, which in a few left the potential's cell as it was.", "In our tests the cohesive energies of 22 transition metals missed by 0.4 eV per atom on average, and a compound carries its elements' errors in proportion.", "The states at the Fermi level are averaged over about 0.1 eV.", "Our list of phases has no other structure of this formula, so none was compared."], "structure": {"cell": {"a": 4.104, "c": 7.232}, "sites": [["La", "1a", 0, 0, 0], ["Hf", "1b", 0, 0, 0.5], ["Ni", "2d", "1/3", "2/3", 0.327], ["Si", "2d", "1/3", "2/3", 0.7051]], "relaxed_in": "r²SCAN", "before_relaxation": {"source": "a guess, made by putting other elements into another crystal's structure, and relaxing or resizing it with learned potentials", "space_group": "P-3m1", "cell": {"a": 4.122, "c": 7.192}, "sites": [["La", "1a", 0, 0, 0], ["Hf", "1b", 0, 0, 0.5], ["Ni", "2d", "1/3", "2/3", 0.332], ["Si", "2d", "1/3", "2/3", 0.7063]]}}, "values": {"formation_energy_eV_per_atom": -0.832, "energy_above_hull_meV_per_atom": 4, "cohesive_energy_eV_per_atom": 5.65, "band_gap_eV": 0.0, "states_at_fermi_level_per_eV_per_atom": 0.52, "unenhanced_sommerfeld_coefficient_mJ_per_K2_per_mol_of_atoms": 1.22, "density_g_per_cm3": 7.73, "volume_Å3_per_atom": 17.58, "magnetic_order": "none", "formation_energy_with_spin_orbit_eV_per_atom": -0.833, "band_gap_with_spin_orbit_eV": 0.0, "states_at_fermi_level_with_spin_orbit_per_eV_per_atom": 0.52, "dimensions_of_bonding": 3, "is_polar": false, "nearest_neighbours_Å": {"Ni–Si": 2.38, "Hf–Ni": 2.68, "La–Si": 3.19}, "neighbours": {"La": "6 Si at 3.19 Å, 6 Ni at 3.35 Å and 2 Hf at 3.62 Å", "Hf": "6 Ni at 2.68 Å, 6 Si at 2.80 Å and 2 La at 3.62 Å", "Ni": "4 Si (3 at 2.38 and 1 at 2.73 Å), 3 Hf at 2.68 Å and 3 La at 3.35 Å", "Si": "4 Ni (3 at 2.38 and 1 at 2.73 Å), 3 Hf at 2.80 Å and 3 La at 3.19 Å"}, "shortest_distances_of_other_pairs_Å": {"Ni–Ni": 3.45, "Si–Si": 3.8}, "lowest_mixture_of_other_formulas": [{"formula": "HfNiSi", "space_group": "Pnma", "share_of_atoms": 0.5, "formation_energy_eV_per_atom": -0.912, "structure_is_from": "the Materials Project"}, {"formula": "LaNiSi", "space_group": "P2_13", "share_of_atoms": 0.5, "formation_energy_eV_per_atom": -0.76, "structure_is_from": "Alexandria"}], "energy_above_that_mixture_meV_per_atom": 4}, "notes_on_the_results": {"notes": ["The formation energy is relative to double hcp La, hcp Hf, ferromagnetic fcc Ni and diamond Si.", "The relaxed crystal is itself among the listed phases, one built by analogy with a form of LaScNi₂Si₂.", "No lower state came from starting with parallel or opposed spins."]}, "run_times": {"relaxation_and_ground_state": ["The learned potential PET-OMat, first guess at the structure, which DFT may not use (6 atoms): 7 s on 4 vCPUs (AMD EPYC).", "r²SCAN single point, 11 runs: from 8 s (6 atoms, 375 k-points, light settings) to 26 s (12 atoms, 225 k-points, spin-polarised, light settings) on 4 vCPUs (AMD EPYC), summing to 2.5 min.", "r²SCAN single point, 2 runs (12 atoms, 250 k-points, spin-polarised, light settings): 19 to 20 s each on 16 vCPUs (AMD EPYC).", "r²SCAN relaxation (6 atoms, 450 k-points, 5 steps): 16 s on 4 vCPUs (AMD EPYC).", "r²SCAN single point with band energies (6 atoms, 450 k-points, bands at 257 k-points): 22 s on 4 vCPUs (AMD EPYC).", "r²SCAN single point with density of states (6 atoms, 196 k-points, 1,568-point k-mesh for the density of states): 12 s on 4 vCPUs (AMD EPYC).", "r²SCAN+SOC single point with density of states (6 atoms, 196 k-points, 1,568-point k-mesh for the density of states): 20 s on 16 vCPUs (AMD EPYC).", "Together these used 30 vCPU-minutes."]}}